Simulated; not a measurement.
{"film": "amorphous In–Ga–Zn oxide (In:Ga:Zn = 4:2:3)", "defect": "an added H₂ molecule", "series": "H₂ molecules in amorphous In–Ga–Zn oxide (In:Ga:Zn = 4:2:3), from site to site", "method": "Plane-wave PAW DFT in our DFT code, at the one k-point (¼, ¼, ¼) and at the film's own fixed lattice. r²SCAN found the structures, with the middle of a smooth cutoff at 330 eV in the searches and then at 540 eV. HSE06, DD-PBE0 and HISS are single points at those structures, at 510 eV. DD-PBE0 has 1/ε∞ = 0.267 of exact exchange, by the film's calculated ε∞, and HISS is a double range-separated hybrid. An even number of electrons was relaxed without spin, and then tested for a lower magnetic state in r²SCAN, but in the hybrids only at saddles with a narrow gap. \"HSE06, relaxed\" is no single point, but has each structure converged again in HSE06. At each charge DFT relaxed starting structures about the site, and for a full shell that stayed there a learned potential proposed more. The lowest form at the site was taken, which needn't be the lowest in the cell. Where hops were searched, it then settled, step by step, into any lower minimum that it reaches with its electrons kept, either over less than 0.2 eV or, if that minimum is no hop away, by a way no higher than its lowest hop. Values are for the settled form unless they say otherwise. Only intact H₂ was searched, and a split pair may lie lower. Its turning is treated as a harmonic vibration, which is crude in a wide void. A formation energy has the Fermi level at the conduction edge, counts O from ½O₂ and H from ½H₂ at rest, and has Kumagai and Oba's correction for a charge's images. A level (q/q′) is the Fermi level at which those charges tie. Levels are counted from the same method's conduction edge in the perfect cell, with its atoms at rest, so a negative one is in the gap and a positive one in the band. That edge is at Γ, from a 2×2×2 mesh. Electrons that spread over more than a quarter of the atoms are the band's, and give no value. Atoms' shares and charges, lengths and harmonic wavenumbers are r²SCAN's. A free energy adds the ideal gas and three modes for each atom that comes or goes, and no other change in the film's vibrations or edges. To see whether the glass itself had relaxed, each full shell's form was undone, with any missing O put back in the best of up to 25 holes. A form one hop away wasn't, and may include such a gain. It's the end of one of the lowest few hops, and others may end lower. In, Ga and Zn count as bonded to O within 2.65, 2.35 and 2.5 Å, and to H within 2.45, 2.2 and 2.25. A bond to O is broken or made if it passes that by 0.15 Å on both sides. Coordinates are in Å from the O, the vacant site, the H or the middle of two H.", "film's_making": "The film is modelled by 6 cubic, periodic and stoichiometric cells of 168 atoms, with no surface and no hydrogen of their own. A learned potential cooled each from a melt, at 10 K/ps from 1,900 to 700 K, at no pressure. 2 more of this film's cells were dropped for beginning to crystallise. r²SCAN relaxed the cells to zero pressure, though a cube keeps a shear stress of about 1 GPa, and aged them: it put a vacancy (neutral, and +2) or a proton at each O, or a hydride beside each metal atom, relaxed, undid that and relaxed again, and kept any form that was over 0.04 eV lower with no O–O or metal–metal bond. A wider search can still find lower ones. A sputtered or ALD film isn't made so, and its structure may differ.", "known_errors": "At 34 sites r²SCAN's search was repeated with twice the effort and another seed. Of their 60 forms, 49 kept their energy within 0.05 eV. Seven came out lower, by up to 0.4 eV (about 30% of r²SCAN's gap), and four higher, by up to 0.75. Forms in five compositions were relaxed again in cells eight times as large, in r²SCAN at the lower cutoff and with no new search. Some bare vacancies then gave their electrons to the band, and fell by 0.4 to 1.5 eV (30% of r²SCAN's gap or more), so the small cell can hold forms that a film wouldn't. They were all three neutral ones whose filled level lay within 0.3 eV of the conduction edge, three of 13 from there to 0.7, and seven of nine at +1 within 0.6, but none of 13 deeper forms. With electrons kept at the defect, 39 levels moved by 0.05 eV (root mean square; 4% of that gap), and 81 formation energies by 0.06, but 20 others, in which more than five atoms move over 0.5 Å, by 0.18 (15%). At the same structures, 16 r²SCAN levels differed in VASP by 0.04 eV, and 40 formation energies by 0.07 (root mean squares; 3 and 5% of the gap). From each method's conduction edge, 29 levels lay on average 0.57 eV higher in r²SCAN than in the RPA with G₀W₀'s edge, and 0.40 higher in HSE06 (19 and 14% of G₀W₀'s gap). DD-PBE0's and HISS's differed from the RPA's by 2 and 5% of it (root mean squares), though their gaps are 17% wider.", "lab_check": "We found no measured energy of H₂ in such a film, so that is unchecked. In crystalline ZnO, r²SCAN's harmonic H–H stretch was 1.4% under the one that measured lines imply.", "cell": {"atoms": "In32 Ga16 Zn24 O96", "side_Å": 13.0, "film's_density_g/cm³": 6.04}, "site": "cell 3, site 128, an O that was chosen beside its cell's widest void", "cell's_gap_eV": {"r²SCAN": 1.14, "HSE06": 2.24, "DD-PBE0": 3.1, "HISS": 3.12, "HSE06, relaxed": 2.34}, "charges": [{"charge": "0", "starting_structures": "33, of which 6 went to another place or bonding", "hydrogen_is": "H₂", "hydrogen": [{"nearest_O_Å": 2.401, "other_H_Å": 0.749, "Bader_charge_e": 0.02}, {"nearest_O_Å": 2.342, "other_H_Å": 0.749, "Bader_charge_e": -0.04}], "from_the_chosen_site_Å": 2.53, "film's_change": {"furthest_move": "Zn by 1.27 Å", "move_over_0.5_Å": "2 Zn and 1 O", "bonds_broken": "1 In–O and 1 Zn–O", "bonds_made": "2 Zn–O"}, "H's_wavenumbers_cm⁻¹": [4269, 667, 575, 509, 324, 230], "formation_energy_eV": {"r²SCAN": 0.22, "HSE06": 0.33, "DD-PBE0": 0.32, "HISS": 0.32, "HSE06, relaxed": 0.33}, "a_lower_form_one_hop_away": {"hop": "from H₂ to one H on metal and a hydroxyl", "barrier_in_r²SCAN_eV": 0.49, "formation_energy_eV": {"r²SCAN": -0.02, "HSE06": -0.05, "DD-PBE0": -0.07, "HISS": -0.04, "HSE06, relaxed": -0.05}}, "to_add_for_a_free_energy_eV": {"for its H, against 0.05 bar of H₂": {"100 °C": 0.61}}}], "note_on_the_runs": "A run of rough relaxations has up to four, with the time of all and the steps of the longest.", "run_times": ["rough r²SCAN relaxations of a search, in our DFT code, 11 runs (168 to 170 atoms): 65 to 526 s each on 8 vCPUs (AMD EPYC).", "relaxations with a learned potential, and not DFT (170 atoms): 8 s on one shared H100.", "r²SCAN relaxation and single point, in our DFT code, 3 runs (168 to 170 atoms): 185 to 220 s each on 8 vCPUs (AMD EPYC).", "single points in HSE06, DD-PBE0, HISS, with the search for lower states, in our DFT code, 2 runs (168 to 170 atoms): 39 to 60 s each on one H200.", "HSE06 relaxation and single point, in our DFT code, 2 runs (168 to 170 atoms): 22 to 41 s each on one H200.", "r²SCAN force constants by finite differences, in our DFT code (170 atoms): 351 s on 8 vCPUs (AMD EPYC).", "the molecule H₂ in each method, in our DFT code (2 atoms): 179 s on 8 vCPUs (AMD EPYC).", "single points in r²SCAN, HSE06, DD-PBE0, HISS, with the search for lower states, in our DFT code (168 atoms): 120 s on one H200.", "single points in HSE06, with the search for lower states, in our DFT code (168 atoms): 36 s on one H200."]}